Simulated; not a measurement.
{"formula": "Ba3SrMg2Si4O14", "space_group": "Cm", "property": "large polarons", "method": {"name": "r²SCAN, by Fröhlich's model and Feynman's solution of it, from the band masses, the Born charges and the vibrations at Γ", "program": "dft", "known_error": "In our tests on six simple semiconductors and halides, the electrons' coupling lay within 20% of the value that follows from measurements in five (listed by Devreese, arXiv:cond-mat/0004497) and was half of it in CuCl (whose measured phonon we took from memory), and holes, edges of d or f bands and compounds of Pb, Bi or Po weren't tested."}, "notes": ["Masses are in electron masses, at the polar phonons' energy from each band edge, and α is the Fröhlich coupling. The model leaves out short-range forces, which can trap a carrier whatever its α.", "Here k is in the reciprocal vectors of the cell that is given.", "The remaining notes are on the crystal's structure and ground state.", "The gap in r²SCAN is typically 20 to 30% too narrow, by our tests."], "values": {"electron_frohlich_coupling": 2.68, "electron_polaron_binding_meV": 146, "electron_polaron_mass_m_e": 0.83, "hole_frohlich_coupling": 11.0, "hole_polaron_binding_meV": null, "hole_polaron_mass_m_e": null, "mean_longitudinal_polar_phonon_meV": 53}, "structure": {"cell": {"a": 11.496, "b": 11.617, "c": 5.345, "beta": 90.53}, "sites": [["Ba", "2a", 0, 0, 0], ["Ba", "4b", 0.1613, 0.3345, 0.9776], ["Sr", "2a", 0.3289, 0, 0.9949], ["Mg", "4b", 0.413, 0.2492, 0.4835], ["Si", "2a", 0.5185, 0, 0.4359], ["Si", "2a", 0.7974, 0, 0.4444], ["Si", "4b", 0.1694, 0.1354, 0.5338], ["O", "2a", 0.1695, 0, 0.6394], ["O", "2a", 0.5114, 0, 0.7358], ["O", "2a", 0.6583, 0, 0.3515], ["O", "2a", 0.8015, 0, 0.7447], ["O", "4b", 0.0522, 0.191, 0.6547], ["O", "4b", 0.173, 0.1354, 0.2332], ["O", "4b", 0.2819, 0.191, 0.6767], ["O", "4b", 0.3521, 0.3863, 0.3103], ["O", "4b", 0.4649, 0.1132, 0.2949]], "relaxed_in": "r²SCAN", "starting_structure": "a calculated one from the Materials Project"}, "ground_state": {"method": "r²SCAN", "program": "dft", "energy_above_hull_meV_per_atom": 1, "magnetic_order": "none"}, "notes_on_the_results": {"notes": ["ε∞ is 2.80 and ε₀ is 7.84, and 1/ε∞ − 1/ε₀, as a mean over directions, is 0.230. The longitudinal polar modes that screen most lie between 25 and 128 meV. One mean stands for them only roughly.", "Electrons, at Γ: the conductivity mass is 0.48, and α uses ⟨√m⟩² = 0.47. Summed over the polar modes, α is 2.68, and with a mean phonon of 53 meV the length √(ħ/2mω) is 12.4 Å. The polaron is bound by 146 meV, and its mass is 0.83.", "Holes, at a point near k = (0.33, 0, −0.5): the conductivity mass is 6.9, and α uses ⟨√m⟩² = 7.8. Summed over the polar modes, α is 11.01, and with a mean phonon of 52 meV the length √(ħ/2mω) is 3.1 Å. The polaron is bound by 824 meV, and its mass is 2300. With the band's anisotropy, the coupling adds to the polaron's mass, to first order, as α = 16.04 would in a round band. By direction and band, the masses run from about 2.1 to 24 or more, so one mass stands for them only roughly. The polaron's binding and mass count as no value, since so strongly coupled a carrier may well trap itself and hop, which a large polaron's model doesn't describe.", "Each band within 0.12 eV of an edge is calculated out to 0.4 Å⁻¹ from it, and interpolated smoothly between the calculated directions. The conductivity mass is from the carriers' mean squared speed in those bands, by Boltzmann's weights. Their kT is set to two fifths of the phonons' energy, so that a parabolic band's current would be carried at that energy.", "For the coupling and the range of masses, a band is taken as a parabola in each direction, which understates α and the polaron's mass where it flattens further out. Where it doesn't reach the phonons' energy, the parabola is fitted where it comes nearest to that, and is rough. In the coupling, a split-off band counts by its Boltzmann factor at 300 K, or is left out if it's over 0.04 eV away and flat in some direction. A polaron's mass is the conductivity mass times the factor that Feynman's whole solution gives for the ellipsoid that best fits its band."]}, "run_times": {"this_property": ["r²SCAN DFPT Γ-point phonons, permittivity and Born charges with their ground state (24 atoms, 24 k-points, further k-points of its own for the field's response): 73 s on 16 vCPUs (AMD EPYC).", "r²SCAN single point with band energies, 2 runs (24 atoms, 24 k-points): 29 s (bands at 105 k-points) and 34 s (bands at 197 k-points) on 16 vCPUs (AMD EPYC).", "r²SCAN single point with band energies (24 atoms, 24 k-points, bands at 1 k-point): 19 s on 4 vCPUs (AMD EPYC).", "Together these used 38 vCPU-minutes."]}}